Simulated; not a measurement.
{"formula": "BaAuTe2", "space_group": "I-42d", "property": "electric field gradients and quadrupole couplings", "method": {"name": "r²SCAN+rVV10", "program": "dft", "known_error": "These runs use's own PAW data, which differ from the ground state's."}, "notes": ["The gradients are for atoms at rest. Vzz is the tensor's principal value of largest size. A coupling is the size of eQVzz/h, for the isotope's tabulated quadrupole moment Q (Stone, IAEA, INDC(NDS)-0833, 2021).", "Spin–orbit coupling is left out, which can move the gradients at and beside Au and Te. In our tests it moved some heavy elements' by next to nothing, and Bi's in Bi₂Se₃ by over half."], "caution": "Some of these results are doubtful; see the notes after them.", "structure": {"cell": {"a": 8.319, "c": 7.544}, "sites": [["Ba", "4a", 0, 0, 0], ["Au", "4b", 0, 0, 0.5], ["Te", "8d", 0.3276, 0.25, 0.125]], "relaxed_in": "r²SCAN+rVV10", "starting_structure": "a calculated one from the Alexandria database"}, "values": {"sites": {"Ba": {"Vzz_1e21_V_per_m2": -0.28, "asymmetry": 0.0, "isotope": "137Ba", "quadrupole_coupling_size_MHz": 1.59, "highest_NQR_line_MHz": 0.797}, "Au": {"Vzz_1e21_V_per_m2": 14.1, "asymmetry": 0.0, "Vzz_axis": "along c", "isotope": "197Au", "quadrupole_coupling_size_MHz": 186, "highest_NQR_line_MHz": 93.1}, "Te": {"Vzz_1e21_V_per_m2": 35.3, "asymmetry": 0.49}}}, "ground_state": {"method": "r²SCAN+rVV10", "program": "dft", "energy_above_hull_meV_per_atom": 103, "magnetic_order": "none"}, "notes_on_the_results": {"notes": ["By Löwdin's projections in the DFT code, Au's d orbitals hold 9.66 electrons, and dxy + dx²−y² − (dxz + dyz)/2 − dz² is −0.15, with z along the axis of Vzz. These counts move charge from anions to cations, so they compare only between sites with like neighbours, and to about 0.03 electron. A positive imbalance makes Vzz more positive, but uneven p orbitals, which aren't counted, often outweigh it.", "The gradient at Au is less sure than the known error says. Those of linear gold(I) were 11 to 38% too small, and those of square-planar gold(III) up to 1.9 mm/s off, most of all where the measured one is near zero.", "At Ba and Te, a coarser mesh of k-points may change the gradient by up to a quarter, or by 0.04 × 10²¹ V/m² where it is small."]}, "run_times": {"this_property": ["r²SCAN+rVV10 single point with electric field gradients (8 atoms, 1,536 k-points): 1.8 min on 4 vCPUs (Intel Xeon).", "r²SCAN+rVV10 single point with electric field gradients on a coarser k-mesh as a check (8 atoms, 9×9×9 k-mesh): 49 s on 4 vCPUs (Intel Xeon).", "r²SCAN+rVV10 single point (8 atoms, 7×7×7 k-mesh): 54 s on 4 vCPUs (Intel Xeon).", "Together these used 14 vCPU-minutes."]}}